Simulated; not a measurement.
{"what": "The passage of one Ar atom from the gas through monolayer h-BN with a single N vacancy.", "series": ["Gases through monolayer h-BN with a single N vacancy (the gas changes)", "Ar through openings in monolayer h-BN (the opening changes)"], "method": "Plane-wave PAW DFT in VASP 6.6.1, with Gaussian smearing of 0.01 eV, and a correction of the energy for the cell's dipole. Structures, and every value that names no other method, are from r²SCAN+rVV10 on Γ alone, at its own lattice constant. Structures, paths and vibrations are on quicker settings (450 eV, coarser grids and softer datasets), and the values under energies are single points at 500 eV. At each minimum and top the next lower total moment was tried too. So was the next higher, if the free guest and the empty sheet have that much, if moments were opposed, or if the gap for turning a spin was under 1.2 eV. Where a low-lying state had two or more unpaired electrons on separate atoms, one start with those opposed was tried as well. The values of HSE06+D3(BJ), rev-vdW-DF2, RPBE+D3(0) are single points at those structures, from r²SCAN+rVV10's lowest spin state and any of another total within 0.4 eV, and not their own minima or saddles. D3 is added by the library dftd3, with no three-body term. The periodic cell is neutral, with one guest, and the sheet free-standing, with no substrate or field. Spin is collinear, with no spin–orbit coupling. Energies are static, with no zero-point or thermal terms, except where they say so.", "search": "The learned potential PET-MAD-S 1.6 proposed the structures. It relaxed the gas from 36 random places and turns within the sheet, each at a fixed height and within 1.9 Å of the defect's middle, and from ten above it. From 1 of the lowest of those in which the gas and the sheet stayed whole, it pulled the gas out to both sides, which gave 1 whole way through. r²SCAN+rVV10 followed the lowest from end to end, by our own optimiser: each image was relaxed across the path, with a spring to its proposed place, and the saddles of any highest humps were then converged with no spring. A saddle's order was tested only in the gas's own vibrations. Minima were relaxed in r²SCAN+rVV10 with every atom free and the cell fixed. No way was tried on which the gas comes out in pieces or changes atoms with the sheet, and reactions weren't searched for, so a lower route or minimum may exist.", "lab_check": "This kind missed four of its five marks against measurements, in r²SCAN+rVV10, one of them only for want of two rates. The barriers out of bilayer silica's cage for Ar, Kr and Xe are 1% under, 11% over and 22% over those that we infer from release temperatures on Ru (Zhong et al., Adv. Funct. Mater. 29, 1806583), so their rise from Ar to Xe is 57% too steep. Ten wells on graphene are 19% deeper in all than values scaled from graphite's, and neon's twice as deep. Three wells' heights are within 4%. Of twelve measured limits on rates through perfect sheets, ten are met, and for two we have no rate. We found no measured barrier for a known vacancy, boundary or hole, so those are unchecked.", "known_errors": "The search can miss a lower path or minimum. Eight random cases were searched again, harder and from another seed: seven gave the same within 2 meV, and one a top 16% higher. In cells 1.8 times as large, three cases on graphene and h-BN had tops and wells within 7%. The other functionals are at the main one's lattice constant, so part of their spread is strain. In graphene and h-BN, RPBE gains about 0.8 eV for each Å by which the sheet's bonds lengthen in all, which can be most of a low barrier, and rev-vdW-DF2 a third of that. On the chalcogenides that turns the relaxations' noise into up to 0.01 eV, or all of helium's well. ", "definitions": "Energies count from the free, relaxed gas and the empty sheet, unless they say otherwise. The path runs from above the sheet to below it. A height is that of the gas's centre of mass over the sheet's middle plane, as that lies about the opening. A well is a minimum in which the gas is whole, and none of its atoms lies within 1.2 times their covalent radii's sum of one of the sheet's. A minimum that fails that test counts as bonded, but for a noble gas's. The energy that is simply called the well's is that of the lowest before the path's first hump, or where the faces are alike, of any deeper one after its last, whose mirror image would come first. One within the opening is any between the first and last humps, and can lie outside the sheet. The contacts are the shortest, and the tightest for the atoms' covalent radii, and needn't be whole shells. An element's widening is the mean move, away from the gas and within the sheet's plane, of its atom that is nearest to the gas and any up to 0.3 Å further.", "empty_sheet": {"cell": "B36N35", "lattice_constant_A": 2.498, "faces_are_alike": false, "widest_straight_channel_radius_to_the_nuclei_A": 1.39, "buckling_A": 0.51, "cell_moment_muB": {"r²SCAN+rVV10": 1.0, "HSE06+D3(BJ)": 1.0, "rev-vdW-DF2": 1.0, "RPBE+D3(0)": 1.0}, "gap_between_the_cells_levels_at_Γ_eV": {"r²SCAN+rVV10": 1.53, "HSE06+D3(BJ)": 1.85}, "about": "It was relaxed from the lowest form that an earlier search, in our DFT code, had found from starts near the plain cut. One whose atoms have hopped to other sites could be lower.", "largest_move_as_the_opening_relaxed_A": 0.36}, "free_gas": {"moment_muB": 0}, "energies": {"top_over_the_free_gas_eV": {"r²SCAN+rVV10": 8.48, "HSE06+D3(BJ)": 8.72, "rev-vdW-DF2": 8.65, "RPBE+D3(0)": 9.01}, "well_over_the_free_gas_eV": {"r²SCAN+rVV10": -0.107, "HSE06+D3(BJ)": -0.102, "rev-vdW-DF2": -0.1, "RPBE+D3(0)": -0.085}, "top_over_the_well_eV": {"r²SCAN+rVV10": 8.59, "HSE06+D3(BJ)": 8.83, "rev-vdW-DF2": 8.75, "RPBE+D3(0)": 9.09}}, "agreement": {"top_over_the_free_gas": "The 4 functionals span 0.53 eV (6% of r²SCAN+rVV10's value), and agree on the sign.", "well_over_the_free_gas": "The 4 functionals span 0.022 eV (21% of r²SCAN+rVV10's value), and agree on the sign."}, "the_gas's_vibrations_per_cm": {"about": "Harmonic, with the sheet held still, and negative where imaginary. Those under about 100 are within the noise.", "at_the_top": [300, 320], "along_the_path": -159}, "what_zero_point_energy_would_add_to_the_top_eV": 0.038, "rates": {"about": "Passages a second through one opening, from the gas at 1 bar, by harmonic transition-state theory with no tunnelling: the prefactor times exp(−top/kT). The prefactor has the ideal gas's free energy, and its vibrations and zero-point energy, free and at the top, with the sheet held still and soft or imaginary modes taken as at least 50 cm⁻¹. It counts one saddle, however many alike there are, and assumes that the opening is empty, so it's rough, by a factor of ten or more. A method whose rate would exceed that at which the gas arrives at the channel is left out.", "at_25_C": {"the_gas's_entropy_J_per_mol_K": 155, "log10_of_arrivals_per_s": 8.2, "log10_of_the_prefactor_per_s": 5.4, "log10_of_the_rate_per_s": {"r²SCAN+rVV10": -138.0, "HSE06+D3(BJ)": -142.0, "rev-vdW-DF2": -140.9, "RPBE+D3(0)": -146.9}, "spread_in_decades": 9.0}, "at_400_C": {"the_gas's_entropy_J_per_mol_K": 172, "log10_of_arrivals_per_s": 8.0, "log10_of_the_prefactor_per_s": 5.6, "log10_of_the_rate_per_s": {"r²SCAN+rVV10": -57.9, "HSE06+D3(BJ)": -59.7, "rev-vdW-DF2": -59.2, "RPBE+D3(0)": -61.9}, "spread_in_decades": 4.0}}, "well_before_the_top": {"height_A": 3.12, "from_the_axis_A": 2.15, "closest_contacts_A": ["Ar to B 3.55", "Ar to N 3.47", "Ar to N 3.58", "Ar to B 3.71", "Ar to B 3.82", "Ar to B 3.92"], "bader_charge_e": -0.01, "largest_move_of_a_sheet_atom_A": 0.03, "cell_moment_muB": {"r²SCAN+rVV10": 1.0, "HSE06+D3(BJ)": 1.0, "rev-vdW-DF2": 1.0, "RPBE+D3(0)": 1.0}, "gap_between_the_cells_levels_at_Γ_eV": {"r²SCAN+rVV10": 1.53, "HSE06+D3(BJ)": 1.86}}, "top_of_the_path": {"height_A": 0.05, "from_the_axis_A": 0.04, "closest_contacts_A": ["Ar to B 2.05", "Ar to B 2.06", "Ar to B 2.11"], "bader_charge_e": -0.06, "widening_A": {"B": 0.49}, "largest_move_of_a_sheet_atom_A": 1.13, "cell_moment_muB": {"r²SCAN+rVV10": 1.0, "HSE06+D3(BJ)": 1.0, "rev-vdW-DF2": 1.0, "RPBE+D3(0)": 1.0}, "largest_opposed_moments_in_the_atoms'_spheres_muB": {"r²SCAN+rVV10": [0.37, -0.36], "HSE06+D3(BJ)": [0.37, -0.35], "rev-vdW-DF2": [0.35, -0.32], "RPBE+D3(0)": [0.36, -0.34]}, "gap_between_the_cells_levels_at_Γ_eV": {"r²SCAN+rVV10": 2.34, "HSE06+D3(BJ)": 2.79}, "energy_of_deforming_the_sheet_alone_eV": 5.02}, "path": {"about": "In r²SCAN+rVV10 on the quicker settings, with the smearing's entropy. Here energies count from the first image, in which the gas is already near the sheet, at about -0.06 eV from the free gas. The images include the saddles that were climbed. The others are only roughly relaxed, on springs, and can lie a few per cent over those. Of two humps that mirror each other only one was climbed.", "images_height_A": [3.17, 2.65, 2.15, 1.67, 1.28, 0.78, 0.39, 0.05, -0.5, -1.0, -1.47, -1.95, -2.32, -2.81, -3.34], "images_eV": [0.0, 0.17, 0.9, 2.88, 5.02, 7.58, 8.42, 8.54, 7.83, 5.96, 3.72, 2.35, 0.81, 0.14, 0.0], "images_cell_moment_muB": [1.0, 1.0, 1.0, 1.0, 1.0, 1.0, 3.0, 1.0, 1.0, 1.0, 1.0, 1.0, 1.0, 1.0, 1.0], "saddles": [{"height_A": 0.05, "eV": 8.54}]}, "structures": {"about": "Cartesian positions in Å, from r²SCAN+rVV10, of the guest and then of 24 of the sheet's atoms about its way.", "cell": [[14.99, 0.0, 0.0], [-7.495, 12.982, 0.0], [0.0, 0.0, 14.0]], "empty": ["B -1.09 0.70 0.12", "B -2.47 2.87 -0.01", "N -1.21 2.14 -0.03", "B 1.24 -3.60 -0.14", "B 0.00 -1.43 -0.36", "N 1.23 -2.14 -0.18", "B 1.09 0.70 0.12", "N 2.39 0.00 0.15", "B 0.00 2.91 -0.06", "N 1.21 2.14 -0.03", "N 0.00 4.34 -0.09", "B 2.47 -1.44 0.01", "N 3.73 -2.15 0.04", "B 3.68 0.71 0.13", "B 2.47 2.87 -0.01", "N 3.72 2.15 0.08", "N -3.73 -2.15 0.04", "B -3.68 0.71 0.13", "N -2.39 0.00 0.15", "N -3.72 2.15 0.08", "B -1.24 -3.60 -0.14", "N 0.00 -4.33 -0.16", "B -2.47 -1.44 0.01", "N -1.23 -2.14 -0.18"], "well_before_the_top": ["Ar 0.16 -2.15 3.09", "B -1.08 0.70 0.12", "B -2.47 2.87 -0.01", "N -1.21 2.15 -0.03", "B 1.24 -3.60 -0.15", "B 0.00 -1.43 -0.39", "N 1.23 -2.14 -0.21", "B 1.08 0.70 0.12", "N 2.38 0.00 0.14", "B 0.00 2.91 -0.06", "N 1.21 2.15 -0.03", "N 0.00 4.34 -0.08", "B 2.47 -1.44 -0.01", "N 3.72 -2.15 0.04", "B 3.68 0.71 0.13", "B 2.47 2.87 -0.01", "N 3.72 2.15 0.08", "N -3.72 -2.15 0.04", "B -3.68 0.71 0.13", "N -2.38 0.00 0.14", "N -3.72 2.15 0.08", "B -1.24 -3.60 -0.15", "N 0.00 -4.33 -0.17", "B -2.47 -1.44 0.00", "N -1.23 -2.14 -0.21"], "top_of_the_path": ["Ar 0.00 -0.04 0.30", "B -1.68 0.85 1.08", "B -2.52 2.92 0.36", "N -1.31 2.22 0.73", "B 1.27 -3.63 -0.31", "B 0.00 -1.74 -0.96", "N 1.28 -2.19 -0.45", "B 1.67 0.85 1.07", "N 2.57 -0.01 0.29", "B 0.00 2.89 0.67", "N 1.32 2.22 0.73", "N 0.00 4.32 0.39", "B 2.50 -1.43 -0.11", "N 3.75 -2.16 -0.15", "B 3.79 0.72 0.09", "B 2.53 2.92 0.35", "N 3.77 2.17 0.18", "N -3.75 -2.16 -0.15", "B -3.79 0.72 0.10", "N -2.57 -0.01 0.30", "N -3.76 2.17 0.19", "B -1.27 -3.63 -0.31", "N 0.00 -4.33 -0.33", "B -2.50 -1.43 -0.10", "N -1.29 -2.19 -0.45"]}, "run_times": ["r²SCAN+rVV10 relaxations of the perfect sheet's unit in VASP, at eight lattice constants (2 atoms): 412 s on 8 vCPUs (AMD EPYC).", "r²SCAN+rVV10 relaxation in VASP, with any trials of other spin states, 4 runs (71 to 72 atoms): 1,248 to 3,855 s each on 16 vCPUs (AMD EPYC, Intel Xeon).", "a search for resting places and paths, by the learned potential PET-MAD-S 1.6 (72 atoms): 486 s on 8 vCPUs (AMD EPYC).", "r²SCAN+rVV10 relaxation of one image across its path, in VASP, 17 runs (72 atoms): 471 to 5,604 s each on 16 vCPUs (AMD EPYC, Intel Xeon).", "r²SCAN+rVV10 search for the lowest crossing of two spin states, in VASP, 2 runs (72 atoms): 5,749 to 12,458 s each on 16 vCPUs (AMD EPYC).", "r²SCAN+rVV10 search for a saddle in VASP, with the guest's vibrations and any trials of other spin states there (72 atoms): 3,613 s on 16 vCPUs (Intel Xeon).", "single points in VASP, with any trials of other spin states, by r²SCAN+rVV10, rev-vdW-DF2, RPBE+D3(0), 3 runs (71 to 72 atoms): 803 to 1,451 s each on 16 vCPUs (AMD EPYC, Intel Xeon).", "single points in VASP, with any trials of other spin states, by r²SCAN+rVV10, HSE06+D3(BJ), 3 runs (71 to 72 atoms): 540 to 1,265 s each on 32 vCPUs (AMD EPYC, Intel Xeon).", "single points in VASP, with any trials of other spin states, by r²SCAN+rVV10 (71 atoms): 937 s on 16 vCPUs (AMD EPYC).", "single points in VASP, with any trials of other spin states, by r²SCAN+rVV10, rev-vdW-DF2, RPBE+D3(0) (1 atoms): 133 s on 8 vCPUs (Intel Xeon).", "single points in VASP, with any trials of other spin states, by r²SCAN+rVV10, HSE06+D3(BJ) (1 atoms): 125 s on 8 vCPUs (AMD EPYC).", "single points in VASP, with any trials of other spin states, by r²SCAN+rVV10 (1 atoms): 88 s on 8 vCPUs (AMD EPYC)."]}